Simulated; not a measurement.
{"formula": "CdMnIn4Se8", "space_group": "P-4", "property": "band gap", "method": {"name": "HSE06, without phonons or spin–orbit coupling", "program": "dft", "known_error": "In our tests on eight chalcogenides of divalent manganese, HSE06 missed the measured gap by 0.3 eV on average, and was about 1 eV too narrow in the one oxide."}, "notes": ["Whether the gap is direct is judged in the zone of the magnetic cell, which is twice as large as the crystal's primitive cell and folds its bands.", "HSE06 with spin–orbit coupling isn't set up here for magnets.", "Spin–orbit coupling, which is left out, may change this gap.", "The remaining notes are on the crystal's structure and ground state.", "r²SCAN+rVV10 can choose the wrong magnetic order, or give one to a crystal that really has none."], "values": {"band_gap_eV": 1.96, "gap_type": "direct", "least_direct_gap_eV": 1.96, "band_gap_with_spin_orbit_eV": null}, "structure": {"cell": {"a": 5.836, "c": 11.555}, "sites": [["Cd", "1a", 0, 0, 0], ["Mn", "1d", 0.5, 0.5, 0.5], ["In", "1b", 0, 0, 0.5], ["In", "1c", 0.5, 0.5, 0], ["In", "2g", 0, 0.5, 0.2515], ["Se", "4h", 0.2305, 0.2766, 0.8611], ["Se", "4h", 0.2339, 0.7259, 0.6321]], "relaxed_in": "r²SCAN+rVV10", "starting_structure": "a calculated one, made by putting other elements into a structure from the Materials Project or the Crystallography Open Database and relaxing it with the learned potential PET-OMat"}, "ground_state": {"method": "r²SCAN+rVV10", "program": "dft", "energy_above_hull_meV_per_atom": 2, "band_gap_eV": 1.43, "magnetic_order": "antiferromagnetic"}, "run_times": {"this_property": ["HSE06 single point with band energies (28 atoms, 12 k-points, bands at 3 k-points, spin-polarised): 92 s on 32 vCPUs (Intel Xeon)."]}}